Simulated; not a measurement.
{"formula": "La2Rh2O7", "space_group": "Fd-3m", "property": "band gap", "method": {"name": "HSE06, without phonons or spin–orbit coupling", "program": "The DFT code, with its own PAW data", "known_error": "In our one test on a magnet of a 4d or 5d metal HSE06's gap was about 2 eV wider than the measured one, and in 44 magnetic insulators of 3d metals it missed by 0.7 eV on average."}, "notes": ["An atomic sphere holds only a third to three quarters of a 4d or 5d ion's spin.", "The remaining notes are on the crystal's structure and ground state.", "Without a U, r²SCAN can turn an insulating oxide or halide with moments into a metal.", "r²SCAN can give a metal moments that are too large, or that the real one lacks, and can choose the wrong order."], "caution": "Some of these results are doubtful; see the notes after them.", "structure": {"origin_choice": 2, "cell": {"a": 10.461}, "sites": [["La", "16c", 0, 0, 0], ["Rh", "16d", 0.5, 0.5, 0.5], ["O", "8a", 0.125, 0.125, 0.125], ["O", "48f", 0.4222, 0.125, 0.125]], "relaxed_in": "r²SCAN", "starting_structure": "a calculated one from the Alexandria database"}, "values": {"band_gap_eV": 0.68, "gap_type": null, "least_direct_gap_eV": null, "sizes_of_the_largest_moments_within_atomic_spheres_μB": {"Rh": 0.65}}, "ground_state": {"method": "r²SCAN", "program": "dft", "energy_above_hull_meV_per_atom": 25, "band_gap_eV": 0.0, "magnetic_order": "ferromagnetic"}, "notes_on_the_results": {"notes": ["By itself the majority spin has a gap of 2.74 eV, and the minority spin one of 0.68.", "The band edges were sought over the whole zone, but the least direct gap wasn't.", "HSE06's state is the lowest that the DFT code found in a search among other orbitals, spin states and valences, in the ground state's cell and magnetic order.", "It lies 18 meV per atom below the state that HSE06 reaches without a search, which has no gap.", "Its electrons have less symmetry than the structure, which wasn't relaxed in that state.", "A distortion would probably widen the gap.", "The search can miss a lower state, and doesn't try orders of the charges or orbitals that need a larger cell.", "The gap is from a k-mesh of 64 points, and changes by under 1% on one of 216.", "HSE06 can hold up moments and open a false gap in a compound of a 4d or 5d metal that is really a metal, as many ruthenates and molybdates are.", "The structure was relaxed as a metal's, since r²SCAN leaves it no gap.", "The remaining notes are on the crystal's structure and ground state.", "The Rh ions lie on a symmetry axis and, by a rough count from the net moment, may have their d level partly filled, and no run started from a Jahn–Teller distortion that alternates from ion to ion. So r²SCAN could have missed a gap that needs such a distortion, or an order of the orbitals or charges.", "The ground state leaves out spin–orbit coupling, which is strong on Rh, and can change or remove the moments, and with them the order and any gap."]}, "run_times": {"this_property": ["HSE06 single point (22 atoms, 4×4×4 k-mesh, spin-polarised): 95 s on 16 vCPUs (Intel Xeon).", "HSE06 search for a lower state of the electrons (22 atoms, 4×4×4 k-mesh, spin-polarised): 24 min on 16 vCPUs (Intel Xeon).", "HSE06 single point with a search for the band edges (22 atoms, 4×4×4 k-mesh, spin-polarised): 88 s on 16 vCPUs (Intel Xeon).", "HSE06 single point with a search for the band edges, on a denser k-mesh (22 atoms, 6×6×6 k-mesh, spin-polarised): 4.8 min on 16 vCPUs (Intel Xeon).", "Together these used 8.4 vCPU-hours."]}}